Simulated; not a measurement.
{"series": "WO2Cl2* → WO2Cl* + Cl*, on the clean faces of conductors", "what_changes": "the face", "about": "These values are gathered from the members' own records, and the series may have further members that aren't given here. A pair of members is compared in the methods that have both. The methods disagree on it if two put it in opposite orders, each by more than any stated margin, and it's otherwise too close to tell if one is within that margin. Signs are counted likewise. A percentage is null where the mean size is within the margin. Agreement between methods doesn't show that they're right.", "quantities": [{"quantity": "the reaction's energy, in eV", "methods_and_checks": ["Plane-wave PAW DFT. rev-vdW-DF2 made the structures and vibrations, from starts that learned potentials proposed, and r²SCAN+rVV10, optB88-vdW and RPBE are single points on those structures. optB88-vdW is close kin to rev-vdW-DF2, so their agreement shows little, and RPBE has no dispersion, so it binds large fragments too weakly. A star marks what is adsorbed. Each fragment is alone in its cell on a clean face, where a film that grows is crowded and rough. Energies are electronic, with no zero-point energy unless they say so. Against 9 binding energies of H, O and small molecules on Ru, Rh and Ir, derived from measurements, the mean absolute error was 0.33 eV (29% of the mean size) in rev-vdW-DF2, 0.49 (43%) in r²SCAN+rVV10, 0.33 (29%) in optB88-vdW and 0.29 (25%) in RPBE. In rev-vdW-DF2, all of them were too strong. RPBE's error is mostly that of NH₃ and two alkanes, which it binds too weakly or not at all. In rev-vdW-DF2, 7 differences between them of over 0.2 eV (0.61 on average) were 25% off, and 100% had the right sign. So rev-vdW-DF2 missed our pass mark (0.2 eV and 25%, with differences under 50% off and 85% right in sign). Trends between faces are barely tested. No measured case had a halogen, a precursor or a large ligand, or was on Mo or a compound. In all 26 whole reactions that were checked against tabulated enthalpies (of metal halides, carbonyls and RuO₄), all four methods put the way from the gaseous precursor to the film too far uphill, by a mean 1.6 to 1.9 eV a molecule (47% to 57% of the mean size). Their spread doesn't show this error, and how it's shared among the steps is unknown."], "members": [{"member": "W(110)", "note": "WO2Cl2* has a pose 0.30 eV lower in rev-vdW-DF2 that counts as broken, though its W–Cl distance is only 3.27 Å, so its energy depends on where a bond is taken to end.", "rev-vdW-DF2": -0.67, "r²SCAN+rVV10": -0.77, "optB88-vdW": -0.61, "RPBE": -0.78}, {"member": "tetragonal WSi₂(112)", "rev-vdW-DF2": -0.85, "r²SCAN+rVV10": -1.03, "optB88-vdW": -0.77, "RPBE": -1.07}], "agreement": {"margin": 0.05, "all methods but RPBE": {"on_each_member's_sign": {"agree": 2, "disagree": 0}, "on_each_pair's_order": {"agree": 1, "disagree": 0}}, "all methods": {"on_each_member's_sign": {"agree": 2, "disagree": 0}, "on_each_pair's_order": {"agree": 1, "disagree": 0}}, "r²SCAN+rVV10 against rev-vdW-DF2": {"on_each_member's_sign": {"agree": 2, "disagree": 0}, "on_each_pair's_order": {"agree": 1, "disagree": 0}, "mean_difference": -0.14, "mean_absolute_difference_as_percent_of_the_mean_size": 18.4, "mean_absolute_difference_in_changes_between_members_as_percent_of_their_mean_size": 44.4}, "optB88-vdW against rev-vdW-DF2": {"on_each_member's_sign": {"agree": 2, "disagree": 0}, "on_each_pair's_order": {"agree": 1, "disagree": 0}, "mean_difference": 0.07, "mean_absolute_difference_as_percent_of_the_mean_size": 9.2, "mean_absolute_difference_in_changes_between_members_as_percent_of_their_mean_size": 11.1}, "RPBE against rev-vdW-DF2": {"on_each_member's_sign": {"agree": 2, "disagree": 0}, "on_each_pair's_order": {"agree": 1, "disagree": 0}, "mean_difference": -0.165, "mean_absolute_difference_as_percent_of_the_mean_size": 21.7, "mean_absolute_difference_in_changes_between_members_as_percent_of_their_mean_size": 61.1}}}, {"quantity": "the barrier, as the rise from the reactants to the highest of them, the top and the products, in eV", "methods_and_checks": ["Plane-wave PAW DFT. rev-vdW-DF2 made the structures and vibrations, from starts that learned potentials proposed, and r²SCAN+rVV10, optB88-vdW and RPBE are single points on those structures. optB88-vdW is close kin to rev-vdW-DF2, so their agreement shows little, and RPBE has no dispersion, so it binds large fragments too weakly. A star marks what is adsorbed. Each fragment is alone in its cell on a clean face, where a film that grows is crowded and rough. Energies are electronic, with no zero-point energy unless they say so. Against 15 barriers of small molecules on Ru, Rh, Ir and NiAl, derived from measurements (three are those of functionals that match molecular beams, one of them RPBE), the mean absolute error was 0.41 eV (46% of the mean size) in rev-vdW-DF2, 0.50 (55%) in r²SCAN+rVV10, 0.35 (39%) in optB88-vdW and 0.16 (18%) in RPBE. On average rev-vdW-DF2 put the 7 from the gas 0.56 eV (77%) too low, the 5 splittings on the surface 0.29 eV (31%) too low and the 3 recombinations 0.28 eV (22%) too high. In rev-vdW-DF2, 29 differences between them of over 0.2 eV (0.87 on average) were 58% off, and 86% had the right sign. So rev-vdW-DF2 missed our pass mark (0.2 eV and 25%, with differences under 50% off and 85% right in sign). RPBE met it. Trends between faces are barely tested. No measured case had a halogen, a precursor or a large ligand, or was on Mo or a silicide. In all 26 whole reactions that were checked against tabulated enthalpies (of metal halides, carbonyls and RuO₄), all four methods put the way from the gaseous precursor to the film too far uphill, by a mean 1.6 to 1.9 eV a molecule (47% to 57% of the mean size). Their spread doesn't show this error, and how it's shared among the steps is unknown."]}]}